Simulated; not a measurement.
{"formula": "CuPF6", "space_group": "Fm-3m", "property": "electronic permittivity and Born charges", "method": {"name": "HSE06 perturbation theory, with the ions held, on the structure from r²SCAN", "program": "dft", "known_error": "In our tests of HSE06 on 19 crystals without moments, the electronic permittivity was typically 2% from the measured one, and at worst 35% too low."}, "notes": ["The indices and the reflectance, at normal incidence, hold well below the gap and above the vibrations, and the polarisability is by Clausius and Mossotti's relation.", "Tensors have x along a and y in the plane of a and b, and a Born tensor is that of the atom at its site's listed position, with a row for each direction of the field.", "The remaining notes are on the crystal's structure and ground state.", "r²SCAN puts Cu's and Ag's filled d levels too high, so such a compound's gap is typically 1 to 2 eV too narrow, and can close."], "caution": "Some of these results are doubtful; see the notes after them.", "values": {"electronic_permittivity": 1.91, "refractive_index": 1.38, "principal_refractive_indices": [1.382, 1.382, 1.382], "birefringence": 0.0, "reflectance_below_the_gap": 0.026, "electronic_polarisability_Å3_per_formula_unit": 6.25, "electronic_permittivity_tensor": [[1.91, 0, 0], [0, 1.91, 0], [0, 0, 1.91]], "born_charges_e": [{"site": "Cu", "mean": 1.36}, {"site": "P", "mean": 4.15}, {"site": "F", "mean": -0.92, "tensor": [[-1.57, 0, 0], [0, -0.59, 0], [0, 0, -0.59]]}]}, "structure": {"cell": {"a": 7.663}, "sites": [["Cu", "4a", 0, 0, 0], ["P", "4b", 0.5, 0.5, 0.5], ["F", "24e", 0.2886, 0, 0]], "relaxed_in": "r²SCAN", "starting_structure": "a calculated one from the Alexandria database"}, "ground_state": {"method": "r²SCAN", "program": "dft", "energy_above_hull_meV_per_atom": 106, "magnetic_order": "none"}, "notes_on_the_results": {"notes": ["Where the gap without exact exchange is narrow or closed, as it is here, HSE06's electronic permittivity can be far off.", "The structure's stability wasn't tested in HSE06. In r²SCAN a vibration at Γ is imaginary, at 61i cm⁻¹."]}, "run_times": {"this_property": ["HSE06 single point (8 atoms, 4×4×4 k-mesh): 10 s on 16 vCPUs (Intel Xeon).", "HSE06 DFPT permittivity and Born charges with their ground state (8 atoms, 4×4×4 k-mesh, further k-points of its own for the field's response): 36 s on 16 vCPUs (Intel Xeon).", "Together these used 12 vCPU-minutes."]}}